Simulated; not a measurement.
{"series": "Capture at the (0/-1) level of v_Si in β-Si₃N₄, alone and with a neighbouring defect", "what_changes": "the neighbour", "about": "These values are gathered from the members' own records, and the series may have further members that aren't given here. A pair of members is compared in the methods that have both. The methods disagree on it if two put it in opposite orders, each by more than any stated margin, and it's otherwise too close to tell if one is within that margin. Signs are counted likewise. A percentage is null where the mean size is within the margin. Agreement between methods doesn't show that they're right.", "quantities": [{"quantity": "the level above the valence band, in eV", "methods_and_checks": ["DFT, in supercells of 120 to 224 sites, with the screened hybrid HSE06, r²SCAN with 1/ε∞ of exact exchange (DD-r²SCAN), the middle-range hybrid HISS and plain r²SCAN. Each has its own band edges and its own curves, along the line between the two charges' minima. A small v is a vacancy. HSE06's levels passed their lab check, missing 55 measured ones, mostly in Si, Ge and GaN, by 0.13 eV on average (10% of the gap), while HISS's and r²SCAN's failed it. HSE06's differences within a host missed by 0.14 eV, nearly their own mean size, its only three in oxides were about 0.4 eV too shallow, and no gate oxide or silicon nitride was checked."], "members": [{"member": "v_Si", "note": "Its own record has further notes.", "HSE06": 1.21, "DD-r²SCAN": 1.83, "HISS": 1.75, "r²SCAN": 0.64}, {"member": "v_Si–H_i", "HSE06": 1.1, "DD-r²SCAN": 1.72, "HISS": 1.64, "r²SCAN": 0.55}, {"member": "O_N–v_Si", "HSE06": 1.23, "DD-r²SCAN": 1.85, "HISS": 1.77, "r²SCAN": 0.67}, {"member": "P_Si–v_Si", "note": "Its own record has further notes.", "HSE06": 1.29, "DD-r²SCAN": 1.91, "HISS": 1.86, "r²SCAN": 0.73}, {"member": "Hf_Si–v_Si", "note": "Its own record has further notes. The search for starts, in HSE06 or r²SCAN, met a state well under its own lowest Hf_Si–v_Si(0), at this charge or another, in which the host had rearranged further or another defect had formed. That state wasn't taken as a start.", "HSE06": 1.49, "DD-r²SCAN": 2.13, "HISS": 2.04, "r²SCAN": 0.93}], "agreement": {"margin": 0.03, "all methods": {"on_each_member's_sign": {"agree": 5, "disagree": 0}, "on_each_pair's_order": {"agree": 9, "disagree": 0, "too_close_to_tell": 1}}, "DD-r²SCAN against HSE06": {"on_each_member's_sign": {"agree": 5, "disagree": 0}, "on_each_pair's_order": {"agree": 9, "disagree": 0, "too_close_to_tell": 1}, "mean_difference": 0.624, "mean_absolute_difference_as_percent_of_the_mean_size": 49.4, "mean_absolute_difference_in_changes_between_members_as_percent_of_their_mean_size": 4.7}, "HISS against HSE06": {"on_each_member's_sign": {"agree": 5, "disagree": 0}, "on_each_pair's_order": {"agree": 9, "disagree": 0, "too_close_to_tell": 1}, "mean_difference": 0.548, "mean_absolute_difference_as_percent_of_the_mean_size": 43.4, "mean_absolute_difference_in_changes_between_members_as_percent_of_their_mean_size": 8.1}, "r²SCAN against HSE06": {"on_each_member's_sign": {"agree": 5, "disagree": 0}, "on_each_pair's_order": {"agree": 9, "disagree": 0, "too_close_to_tell": 1}, "mean_difference": -0.56, "mean_absolute_difference_as_percent_of_the_mean_size": 44.3, "mean_absolute_difference_in_changes_between_members_as_percent_of_their_mean_size": 4.7}}}, {"quantity": "the mean of the two charges' relaxation energies, in eV", "methods_and_checks": ["DFT, in supercells of 120 to 224 sites, with the screened hybrid HSE06, r²SCAN with 1/ε∞ of exact exchange (DD-r²SCAN), the middle-range hybrid HISS and plain r²SCAN. Each has its own band edges and its own curves, along the line between the two charges' minima. A small v is a vacancy. These missed their lab check: 20 in HSE06, mostly in GaN, were too large by 0.17 eV on average (53% of their mean), as an offset and not a factor, though changes within a host were good to 28%."], "members": [{"member": "v_Si", "note": "Its own record has further notes. r²SCAN's rests on an extended curve.", "HSE06": 0.81, "DD-r²SCAN": 0.92, "HISS": 0.97, "r²SCAN": 0.58}, {"member": "v_Si–H_i", "note": "HSE06's and r²SCAN's rest on an extended curve.", "HSE06": 0.85, "DD-r²SCAN": 0.93, "HISS": 0.98, "r²SCAN": 0.66}, {"member": "O_N–v_Si", "note": "r²SCAN's rests on an extended curve.", "HSE06": 0.86, "DD-r²SCAN": 0.94, "HISS": 0.99, "r²SCAN": 0.71}, {"member": "P_Si–v_Si", "note": "Its own record has further notes. r²SCAN's rests on an extended curve.", "HSE06": 0.86, "DD-r²SCAN": 0.94, "HISS": 0.98, "r²SCAN": 0.72}, {"member": "Hf_Si–v_Si", "note": "Its own record has further notes.", "HSE06": 0.86, "DD-r²SCAN": 0.94, "HISS": 0.99, "r²SCAN": 0.67}], "agreement": {"margin": 0.03, "all methods": {"on_each_member's_sign": {"agree": 5, "disagree": 0}, "on_each_pair's_order": {"agree": 0, "disagree": 0, "too_close_to_tell": 10}}, "DD-r²SCAN against HSE06": {"on_each_member's_sign": {"agree": 5, "disagree": 0}, "on_each_pair's_order": {"agree": 0, "disagree": 0, "too_close_to_tell": 10}, "mean_difference": 0.086, "mean_absolute_difference_as_percent_of_the_mean_size": 10.1, "mean_absolute_difference_in_changes_between_members_as_percent_of_their_mean_size": null}, "HISS against HSE06": {"on_each_member's_sign": {"agree": 5, "disagree": 0}, "on_each_pair's_order": {"agree": 0, "disagree": 0, "too_close_to_tell": 10}, "mean_difference": 0.134, "mean_absolute_difference_as_percent_of_the_mean_size": 15.8, "mean_absolute_difference_in_changes_between_members_as_percent_of_their_mean_size": null}, "r²SCAN against HSE06": {"on_each_member's_sign": {"agree": 5, "disagree": 0}, "on_each_pair's_order": {"agree": 4, "disagree": 0, "too_close_to_tell": 6}, "mean_difference": -0.18, "mean_absolute_difference_as_percent_of_the_mean_size": 21.2, "mean_absolute_difference_in_changes_between_members_as_percent_of_their_mean_size": null}}}, {"quantity": "the classical barrier to capturing a hole, in eV, where the level is in the gap and the curves give one under 2.5", "methods_and_checks": ["DFT, in supercells of 120 to 224 sites, with the screened hybrid HSE06, r²SCAN with 1/ε∞ of exact exchange (DD-r²SCAN), the middle-range hybrid HISS and plain r²SCAN. Each has its own band edges and its own curves, along the line between the two charges' minima. A small v is a vacancy. These missed their lab check: half of 16 in HSE06 were 0.12 to 2.3 eV where the measured activation energy is under 0.09, so a high one doesn't show that the real capture is slow."], "members": [{"member": "v_Si", "note": "Its own record has further notes. HSE06's, DD-r²SCAN's and r²SCAN's rest on an extended curve.", "HSE06": 0.07, "r²SCAN": 0.0}, {"member": "v_Si–H_i", "note": "HSE06's, DD-r²SCAN's, HISS's and r²SCAN's rest on an extended curve.", "HSE06": 0.03, "r²SCAN": 0.0}, {"member": "O_N–v_Si", "note": "HSE06's, DD-r²SCAN's and r²SCAN's rest on an extended curve.", "HSE06": 0.07, "r²SCAN": 0.0}, {"member": "P_Si–v_Si", "note": "Its own record has further notes. HSE06's, DD-r²SCAN's, HISS's and r²SCAN's rest on an extended curve.", "HSE06": 0.09, "r²SCAN": 0.0}, {"member": "Hf_Si–v_Si", "note": "Its own record has further notes. HSE06's, DD-r²SCAN's, HISS's and r²SCAN's rest on an extended curve.", "r²SCAN": 0.06}]}]}